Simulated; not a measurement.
{"formula": "Tl3CuCd2F9", "space_group": "C2/m", "property": "magnetic ground state among collinear orders", "method": {"name": "r²SCAN+U (U = 3 eV on Cu)", "program": "dft", "known_error": "It can choose the wrong order, or give one to a crystal that really has none, and on three antiferromagnets of divalent Cu in our tests, r²SCAN with a U made the strongest coupling 1.3 to 1.9 times the measured one. Its competing phases and elements may have used any of our builds. Put on one zero, their energies agreed within 0.13 meV per atom in nine of ten, but about one magnetic run in fifty ended in another state."}, "notes": ["The moments are spins alone, and a site's is that within a sphere whose radius is about 0.4 of its atom's shortest bond.", "A label such as F3 counts that element's sites, in the structure's order.", "The values with spin–orbit coupling rest on a further run, with no atom moved and the spins started along c. All the others leave it out.", "In our tests on five chlorides and bromides, the gap in r²SCAN with a U was up to 1.5 eV too narrow. We have tested no fluoride, whose gap may be several eV too narrow.", "Where Cu is beyond divalent, the gap and the moments can be false: r²SCAN with a U gave both to LaCuO₃, whose films are paramagnetic metals (Wang et al., arXiv:2504.07369, 2025).", "With a U, an order of the d orbitals can distort a crystal far more than it really does."], "caution": "Some of these results are doubtful; see the notes after them.", "structure": {"cell": {"a": 10.431, "b": 6.126, "c": 7.465, "beta": 91.49}, "sites": [["Tl", "2a", 0, 0, 0], ["Tl", "4i", 0.3354, 0, 0.3327], ["Cu", "2c", 0, 0, 0.5], ["Cd", "4i", 0.3296, 0, 0.8202], ["F", "2b", 0, 0.5, 0], ["F", "4e", 0.25, 0.25, 0], ["F", "4i", 0.1397, 0, 0.668], ["F", "8j", 0.0935, 0.241, 0.3522]], "relaxed_in": "r²SCAN+U (U = 3 eV on Cu)", "starting_structure": "a calculated one from the Alexandria database"}, "values": {"magnetic_order": "antiferromagnetic", "kind_of_order_is_decided_in_this_method": true, "net_moment_μB_per_formula_unit": 0.0, "site_moments_μB": {"Cu": [0.81, -0.81], "F3": [0.04, -0.04]}, "with_spin_orbit": {"sizes_of_spin_moments_μB": {"Cu": 0.81}}, "without_it_on_the_same_k_points": {"sizes_of_spin_moments_μB": {"Cu": 0.81}}, "list_of_orders": [{"order": "the ground state's order (spins opposed in all of the Cu–Cu pairs at 6.05 Å and all at 7.47 Å)", "energy_meV_per_magnetic_atom": -1.5}, {"order": "spins opposed in all of the Cu–Cu pairs at 6.05 Å and none at 7.47 Å", "energy_meV_per_magnetic_atom": -1.5}, {"order": "spins opposed in half of the Cu–Cu pairs at 6.05 Å and all at 7.47 Å", "energy_meV_per_magnetic_atom": -1.1}, {"order": "spins opposed in half of the Cu–Cu pairs at 6.05 Å and none at 7.47 Å", "energy_meV_per_magnetic_atom": -1.1}, {"order": "parallel spins", "energy_meV_per_magnetic_atom": 0}]}, "ground_state": {"method": "r²SCAN+U", "program": "dft", "energy_above_hull_meV_per_atom": 9}, "notes_on_the_results": {"notes": ["By their coarse meshes of k-points, the list's energies can be several meV off.", "The crystal's relaxation began in space group P-3m1 with 15 atoms in the primitive cell, and didn't keep that symmetry.", "Spins are opposed in all of the Cu–Cu pairs at 6.05 Å and in none at 6.13 Å. With its spins parallel, the net moment is 1.00 μB per formula unit, which counts the spin outside the spheres too.", "This is the lowest state found from seven collinear starts. The list's distances and energies, per Cu, are from rougher runs with fewer k-points, on the structure relaxed from parallel spins. With the full k-points, and relaxed only where that promised a gain, this state lies 1.5 meV per Cu below parallel spins. Relaxing this order promised next to no gain, so its structure is the one to which the parallel start relaxed. The list leaves out further states, from −0.1 up.", "The electrons with a U may settle in several states, and this is the lowest that a search found in this cell. The orbitals with a U have less symmetry than the starting structure, and the atoms were free to follow. A run that starts from free atoms' orbitals, with high parallel spins, ends instead in a metal. That lies 33 meV per atom above the lowest state that a search of the orbitals finds, with both on a starting guess that a learned potential had relaxed and DFT hadn't."]}}